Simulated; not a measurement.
{"formula": "Mg2SeS", "space_group": "R-3m", "property": "point defect", "of": {"defect": "S vacancy"}, "method": {"name": "HSE06 supercell at one k-point, with the atoms held where r²SCAN left them after a search in PBEsol, and corrected for its size", "program": "VASP 6.6.1, with our DFT code for the band gap and the permittivities, and pydefect 0.10.1 for the correction", "known_error": "Seven anion vacancies' levels were 0.5 eV from measured ones on average."}, "notes": ["Charges from +2 to −2 were calculated, in a supercell of 48 atoms whose images lie 10.0 Å apart. There, at one mean-value k-point, away from Γ, VASP relaxed twelve defect structures with PBEsol, and then, with r²SCAN, the best at each charge that the defect held. A relaxation stops, often at its first step in the second functional, once it is predicted to gain under 4 meV more in the first or 8 meV in the second, and that gain is counted. One that runs out of steps may have up to 50 meV left. The size correction (after Kumagai and Oba) uses a static permittivity of 15.9 to 16.1 by axis.", "The remaining notes are on the crystal's structure and ground state.", "The gap in r²SCAN is typically 20 to 30% too narrow, by our tests."], "caution": "Some of these results are doubtful; see the notes after them.", "structure": {"cell": {"a": 3.775, "c": 18.497}, "sites": [["Mg", "6c", 0, 0, 0.2469], ["Se", "3a", 0, 0, 0], ["S", "3b", 0, 0, 0.5]], "relaxed_in": "r²SCAN", "starting_structure": "a calculated one from the Alexandria database"}, "values": {"host_band_gap_eV": 2.89, "stable_charges": [2, 1, 0], "transition_levels": [{"charges": "+2/+1", "above_valence_band_eV": 1.74, "below_conduction_band_eV": 1.16}, {"charges": "+1/0", "above_valence_band_eV": 1.98, "below_conduction_band_eV": 0.92}]}, "ground_state": {"method": "r²SCAN", "program": "our DFT code", "energy_above_hull_meV_per_atom": 19, "magnetic_order": "none"}, "notes_on_the_results": {"notes": ["VASP then ran HSE06 on four of the defect's structures and on the perfect cell, with the atoms held. Those are the states that were stable in r²SCAN or might become so, and the hybrid hasn't tested any other charge. The valence-band top is the perfect cell's highest level, moved by r²SCAN's step from its k-point to the true top, and the gap of 2.9 eV is HSE06's by our DFT code.", "As the Fermi level rises through the gap, the defect's charge goes from +2 to +1, then 0. (+2/+1) lies 1.74 eV above the valence-band top and 1.16 eV below the conduction-band bottom. (+1/0) lies 1.98 eV above the valence-band top and 0.92 eV below the conduction-band bottom. No negative state was found to be stable in the gap (though the crossing (0/−1) lies only 0.35 eV inside the conduction band).", "Counting from the valence-band top, the study from r²SCAN's energies, in the same gap, has (+2/+1) at 1.76 eV; (+1/0) at 2.08 eV.", "At a charge of +2, its 6 nearest Mg (at first 2.64 Å away) move about 0.3 Å outwards. At a charge of +1, with one unpaired electron, its 6 nearest Mg (at first 2.64 Å away) move about 0.15 Å outwards. At a charge of 0, its 6 nearest Mg (at first 2.64 Å away) move about 0.05 Å inwards.", "HSE06 often makes so wide a gap too narrow, by a few tenths of an eV or, in the widest, by over 2 eV, so levels may lie further from one edge or both than is given, and one just inside the true gap may be missed."]}, "run_times": {"this_property": ["Our DFT code, r²SCAN single point (4 atoms, 108 k-points): 4 s on 4 vCPUs (Intel Xeon).", "Our DFT code, HSE06 single point (4 atoms, 108 k-points): 10 s on 16 vCPUs (Intel Xeon).", "Our DFT code, r²SCAN single point with band energies (4 atoms, 256 k-points, bands at 4 k-points): 6 s on 4 vCPUs (Intel Xeon).", "Our DFT code, r²SCAN DFPT Γ-point phonons, permittivity and Born charges with their ground state (4 atoms, 108 k-points, further k-points of its own for the field's response): 18 s on 4 vCPUs (AMD EPYC).", "pydefect, finite-size charge corrections, 16 runs: 2 to 3 s each on 4 vCPUs (AMD EPYC), summing to 33 s.", "Its runs, timed or not, include those on the perfect crystal, and the semilocal search for the defect's structures."]}}